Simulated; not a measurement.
{"title": "the first reaction of F₂ near the Si–Si back bond of (*Si)(*SiF)SiF₂, on Si(110), with one F on each top Si atom (after 1 F₂)", "sort": "an etchant's first reaction at a bond", "process": "chemical etching, by neutral molecules or atoms in a vacuum, with no ions, light or solvent", "equation": "the surface + F₂(g) → F (on the site's own Si49 and its neighbour Si56) + F (on the site's own Si49), with the surface's Si49–Si56 parted", "notation": "A star marks an atom that is bound to the rest of the solid, a dot a dangling bond, and (g) one molecule or atom in the gas.", "surface": "Si(110), with one F on each top Si atom. It was made from the H-ended face, with F in place of each H. The surface had already been through (*Si)(*SiF)₂SiF + F₂(g) → (*Si)(*SiF)SiF₂ + *SiF₂. Each earlier step gave the lowest such product that a search found, whatever its barrier.", "molecules": ["F₂, fluorine"], "method": {"slab": "The slab was cut from the bulk crystal, with 5 atomic layers and an H-capped back. The lowest layer and its H are held. For this record DFT relaxed all but the 24 held atoms of the slab's 86 (Si₆₀H₁₂F₁₄), in a periodic cell of 11.53 by 10.87 Å at 90° (1.25 nm²) that is 27.5 Å high. The cell's sides and the held atoms' places were set beforehand, with our DFT code, another plane-wave PAW code.", "dft": "Plane-wave PAW DFT in VASP 6.6.1, with a cutoff of 500 eV, a 2×2 mesh of k-points shifted from Γ by 0.5 and 0.5 of a step, Gaussian smearing of 0.01 eV and a dipole correction. Each gas is one molecule in a box, at the same cutoff. The PAW datasets are VASP's F_GW_new, H_GW and Si, whose projectors are applied in real space on slabs. Structures were converged on r²SCAN+rVV10's own forces, to 0.03 eV/Å unless a doubt says otherwise, by our optimiser, in which a learned potential only chooses the next point. Each energy is then a single point from a fresh start, with its total moment held at a whole number. Where a closed shell on a slab had orbitals that polarise easily, or a narrow gap, a start with opposed moments was tried too, and a triplet if that won, if the gap was narrow or, in r²SCAN+rVV10, if one atom had filled and empty levels close together. A molecule with a small gap was tried at other total moments. Other methods began from r²SCAN+rVV10's moments, and on a slab kept an open shell's total. The lowest state is given, and that search can miss a lower one. The values in HSE06-D3(BJ), rev-vdW-DF2 and RPBE are such single points on r²SCAN+rVV10's structures, and not those methods' own minima or saddles. RPBE has no dispersion term, so can put a state that dispersion binds, as it does a large adsorbed molecule, far too high. Short launches in RPBE start each run, seed its spins, and print the charges of r²SCAN+rVV10's orbitals, which they then hold still. Their energies and forces, of which VASP can warn, aren't used. HSE06's exact exchange is on VASP's coarser grid (PRECFOCK = Fast), which by an estimate puts about 1% of such cases off by 0.02 to 0.05 eV, or over 10% of a small value.", "search": "Paths were searched with the potential PET-MAD (PET-MAD-S 1.6, learned from r²SCAN without spin), with D3(BJ) added. From 3 choices of reacting atoms it relaxed 101 poses with the bonds half made, tried to climb from 16 of them to saddles, and drove the bonds from 10 other starts, and found 10 paths, repeats included. The choices were of these sorts: end on; side on. 3 of the lowest paths were then tried in DFT. The record gives one that runs downhill from the gas if there is one, and otherwise the lowest, preferring those without side reactions. Each saddle has a negative curvature in DFT, and was followed down on both sides. A lower path, or another reaction altogether, may exist. Any barrier between the gas and the path's start wasn't searched for in DFT. Beside those counts, a second search from 40 new starts, with another learned potential, offered DFT no further path. Paths that begin after some other reaction were refused.", "clusters": "A value “on a cluster” is the slab's in HSE06-D3(BJ), plus the named method's less HSE06-D3(BJ)'s on H12F6Si6, which is cut from each structure around the reacting atoms, with H on its 12 cut bonds. A gas is its own cluster. Those runs are PySCF's, all-electron and scalar-relativistic (X2C), with density fitting and no counterpoise correction. The functionals are in x2c-TZVPPall with added diffuse functions, and the VV10 and rVV10 terms are evaluated on densities that were converged without them. Whatever the cluster leaves out, such as most of a molecule's binding by dispersion, stays the hybrid's. As a test of the cut, the change from r²SCAN+rVV10 to HSE06-D3(BJ) in the reaction energy differs by 0.02 eV between cluster and slab, or 0% of that value. In six steps of deposition, ωB97M-V's values on a cluster lay a mean 0.07 eV (6%) from its values on the whole slab in our DFT code, mostly binding more, and 0.19 eV (25%) for one adsorption.", "zero_point_terms": "They are harmonic, from the vibrations of 7 atoms at and around the reacting bonds, with all the others held. DFT's are from central differences of 0.03 Å, which soften the turning of an X–H, so that a free H₂'s or HF's reads up to about 200i cm⁻¹. "}, "known_errors": ["Where 17 saddles from the same search were set against experiments, mostly for small molecules on silicon and metals, r²SCAN+rVV10's energy from the gas was off by 0.38 eV on average (70% of their mean size), and too low in 16. Against seven measured activation energies of eliminations from silanes, halodisilanes and germanes in the gas, r²SCAN+rVV10 with zero-point terms was off by 0.18 eV on average (8%), and missed our mark on the changes between like reactions (0.28 eV off, or about 100% of their mean size). On those molecules ωB97M-V (7%) and CCSD(T) (5%) met our marks. The highest step of one atom's removal didn't predict the measured activation energies of eight whole etches of Si and SiO₂, and missed our mark. Three of those, all by halogens or their atoms, had a stage for which no path to a stable product was found, and the other five were off by 0.8 eV on average (about 80%). These checks, and any counts of repeated searches, are from calculations in our DFT code, another code. The quickest 26 of 28 steps that were searched afresh in both codes had the same sort of outcome, though in one a search found only a part of the path. Their r²SCAN+rVV10 barriers and other energies differed by a mean 0.018 eV (under 2%), and by at most 0.05 eV but for two reaction energies (0.13 and 0.28 eV), whose searches probably found different products. The other 2 weren't compared.", "In a random 44 steps with a whole barrier, a harder search from another seed moved that by a mean 0.04 eV (3%), and lowered no highest saddle by over 0.05 eV, but in two it found only a barrier 0.3 or 0.5 eV (5 or 48%) higher. Of eight with a partial or stray path, it lowered one by 1.05 eV (75% of those barriers' mean). Of 11 with no barrier, it gave a saddle in one. ", "Energies are electronic ones, extrapolated to no smearing, with no zero-point, thermal or entropy terms and no spin–orbit coupling. They hold for this slab and coverage, and the slab's size wasn't varied for this case.", "A surface that earlier steps prepared may not be in its lowest form. ", "Only this bond was searched, so the etchant may react more easily at another. ", "An earlier step can leave the site far uphill, by up to 4 eV on diamond and SiC and about 1 eV on H-ended (110) faces of Si and Ge. The next step can relieve that strain, which may then be half or more of its reaction energy."], "doubts": ["Some of these results are doubtful; see the notes after them."], "reacting_bonds": {"mechanism_searched": "A search for the cleavage of just this bond found no path from the whole etchant and surface. So this one asked only for one F–F bond's parting beside it, and the equation tells what followed.", "how_the_search_began": "end on", "bonds_to_break": ["F87–F88"], "pairs_that_the_search_drew_together": ["Si49–F87"]}, "outcome": "One saddle was found on the path.", "values": [{"quantity": "barrier", "definition": "The energy of the saddle less that of the path's start.", "eV": {"r²SCAN+rVV10": 0.05, "HSE06-D3(BJ)": 0.19, "rev-vdW-DF2": 0.01, "RPBE": 0.1, "ωB97M-V on a cluster": 0.22}, "agreement": "The slab's 3 methods with dispersion span 0.18 eV.", "zero_point_term_to_add_eV": {"r²SCAN+rVV10": -0.02}}, {"quantity": "saddle's energy from the gas", "definition": "The energy of the saddle less that of the reactants apart. It's negative where the saddle lies below the gas's level.", "eV": {"r²SCAN+rVV10": -0.12, "HSE06-D3(BJ)": 0.14, "rev-vdW-DF2": -0.11, "RPBE": 0.19, "ωB97M-V on a cluster": 0.12}, "agreement": "The slab's 3 methods with dispersion disagree on the sign, and span 0.26 eV, or 217% of r²SCAN+rVV10's value. RPBE, without dispersion, has the opposite sign to r²SCAN+rVV10. ωB97M-V on a cluster has the opposite sign to r²SCAN+rVV10.", "zero_point_term_to_add_eV": {"r²SCAN+rVV10": 0.0}}, {"quantity": "reverse barrier", "definition": "The energy of the saddle less that of the path's end.", "eV": {"r²SCAN+rVV10": 7.08, "HSE06-D3(BJ)": 7.06, "rev-vdW-DF2": 6.58, "RPBE": 5.95, "ωB97M-V on a cluster": 7.45}, "agreement": "The slab's 3 methods with dispersion span 0.50 eV, or 7% of r²SCAN+rVV10's value.", "zero_point_term_to_add_eV": {"r²SCAN+rVV10": -0.09}}, {"quantity": "largest rise", "definition": "Each method's own largest rise from one state to a later one, between the reactants and the products, among the states that it calculated. In r²SCAN+rVV10 it's from the path's start to the saddle.", "eV": {"r²SCAN+rVV10": 0.05, "HSE06-D3(BJ)": 0.19, "rev-vdW-DF2": 0.01, "RPBE": 0.19, "ωB97M-V on a cluster": 0.22}, "agreement": "The slab's 3 methods with dispersion span 0.18 eV.", "zero_point_term_to_add_eV": {"r²SCAN+rVV10": -0.02}}, {"quantity": "adsorption energy", "definition": "The energy of the path's start less that of the reactants apart. It's negative where the gas binds, before it reacts. Only places near the reacting sites were searched.", "eV": {"r²SCAN+rVV10": -0.17, "HSE06-D3(BJ)": -0.05, "rev-vdW-DF2": -0.12, "RPBE": 0.09, "ωB97M-V on a cluster": -0.1}, "agreement": "The slab's 3 methods with dispersion agree on the sign, and span 0.12 eV, or 71% of r²SCAN+rVV10's value. RPBE, without dispersion, has the opposite sign to r²SCAN+rVV10.", "zero_point_term_to_add_eV": {"r²SCAN+rVV10": 0.02}}, {"quantity": "reaction energy", "definition": "The energy of the path's end less that of the reactants apart. It's negative where the step releases energy. The product is the minimum in which this path ends, and may not be the lowest.", "eV": {"r²SCAN+rVV10": -7.2, "HSE06-D3(BJ)": -6.92, "rev-vdW-DF2": -6.69, "RPBE": -5.76, "ωB97M-V on a cluster": -7.34}, "agreement": "The slab's 3 methods with dispersion agree on the sign, and span 0.51 eV, or 7% of r²SCAN+rVV10's value. RPBE, without dispersion, has the same sign as r²SCAN+rVV10.", "zero_point_term_to_add_eV": {"r²SCAN+rVV10": 0.09}}], "rate_constants": {"about": "log₁₀ of rates in s⁻¹ over one saddle at one site, by harmonic transition-state theory. Each takes its method's energies, and r²SCAN+rVV10's quantum vibrations of the atoms that the zero-point terms cover, with those under 50 cm⁻¹ raised to that. The spread is that of the methods with dispersion. It isn't the whole error, since tunnelling, other paths, anharmonic motion and the other atoms' entropy are left out. None is given where a barrier is too low for the theory, or from a molecule that the method binds by under 3kT. They haven't been checked against measurements, and aren't rates of growth or etching.", "tables": [{"of": "From the gas over the saddle. It's for a free site and an ideal gas at 1 Torr, and holds while adsorbed molecules mostly desorb again. None is given where they would mostly fill the site.", "rates": [{"celsius": 25, "log10_per_second": {"r²SCAN+rVV10": 5.0, "HSE06-D3(BJ)": 0.6, "rev-vdW-DF2": 4.8, "RPBE": -0.2, "ωB97M-V on a cluster": 1.0}, "spread_in_decades": 4.4}, {"celsius": 250, "log10_per_second": {"r²SCAN+rVV10": 4.3, "HSE06-D3(BJ)": 1.8, "rev-vdW-DF2": 4.3, "RPBE": 1.4, "ωB97M-V on a cluster": 2.0}, "spread_in_decades": 2.5}, {"celsius": 600, "log10_per_second": {"r²SCAN+rVV10": 4.2, "HSE06-D3(BJ)": 2.7, "rev-vdW-DF2": 4.1, "RPBE": 2.4, "ωB97M-V on a cluster": 2.8}, "spread_in_decades": 1.5}]}, {"of": "From the path's start over the saddle. The molecule can desorb instead, so this doesn't rank gases by how readily they react.", "rates": [{"celsius": 25, "log10_per_second": {"r²SCAN+rVV10": 11.5, "HSE06-D3(BJ)": null, "rev-vdW-DF2": null, "RPBE": null, "ωB97M-V on a cluster": 8.7}}, {"celsius": 250, "log10_per_second": {"r²SCAN+rVV10": 11.8, "HSE06-D3(BJ)": null, "rev-vdW-DF2": null, "RPBE": null, "ωB97M-V on a cluster": null}}]}, {"of": "Backwards from the path's end over the saddle.", "rates": [{"celsius": 25, "log10_per_second": {"r²SCAN+rVV10": -104.2, "HSE06-D3(BJ)": -103.9, "rev-vdW-DF2": -95.7, "RPBE": -85.0, "ωB97M-V on a cluster": -110.5}, "spread_in_decades": 14.8}, {"celsius": 250, "log10_per_second": {"r²SCAN+rVV10": -53.0, "HSE06-D3(BJ)": -52.7, "rev-vdW-DF2": -48.1, "RPBE": -42.0, "ωB97M-V on a cluster": -56.5}, "spread_in_decades": 8.4}, {"celsius": 600, "log10_per_second": {"r²SCAN+rVV10": -25.7, "HSE06-D3(BJ)": -25.5, "rev-vdW-DF2": -22.8, "RPBE": -19.1, "ωB97M-V on a cluster": -27.8}, "spread_in_decades": 5.0}]}]}, "notes": ["In the potential, 5 of the 10 paths that were found reached the product with no saddle."], "states": {"about": "All of these are r²SCAN+rVV10's, unless a key names another method. An atom's number is its place in the cell, and a bonded neighbour is any atom within about 1.3 times the sum of the covalent radii, which at a saddle can be a mere contact. Energies count from the surface before the step, with any arriving gas far away. An imaginary wavenumber is from DFT's curvature along a direction that the optimiser's model gave, so its size is roughly a lower limit. A slab's gap and edges are those of the whole thin slab at its k-points, surface states and underside included, so they aren't the material's own. Those points omit Γ, so they can overstate even the slab's gap, and serve only to compare states. Where a molecule has no bound empty level, its LUMO is a state of its box. The dipole is the whole cell's, and is positive where its positive end is on top. Bader's charges are left out where their basins were doubtful, and on a slab with covalent bonds between like atoms, where their signs can mislead. Hirshfeld's are on another scale, and are usually several times smaller. ", "in_order": [{"state": "the surface before the step", "is": "a minimum", "bonded_neighbours_Å": {"Si49": "F73 1.59, F85 1.60, Si46 2.34, Si56 2.36"}, "hirshfeld_charges_e": {"Si49": 0.32}, "gap_eV": {"r²SCAN+rVV10": 2.02, "HSE06-D3(BJ)": 2.45}, "band_edges_from_the_vacuum_eV": {"r²SCAN+rVV10": {"highest_filled": -7.08, "lowest_empty": -5.07}, "HSE06-D3(BJ)": {"highest_filled": -7.44, "lowest_empty": -4.99}}, "dipole_e_Å": -1.25}, {"state": "the arriving gas", "is": "a molecule of F₂", "lengths_Å": {"F87–F88": 1.4}, "bonded_neighbours_Å": {"F87": "F88 1.40", "F88": "F87 1.40"}, "hirshfeld_charges_e": {"F87": 0.0, "F88": 0.0}, "homo_lumo_gap_eV": {"r²SCAN+rVV10": 4.66, "HSE06-D3(BJ)": 7.13}}, {"state": "the path's start", "is": "a minimum", "energy_eV": -0.17, "lengths_Å": {"F87–F88": 1.4, "Si49–F87": 3.1}, "bonded_neighbours_Å": {"Si49": "F73 1.60, F85 1.60, Si46 2.35, Si56 2.36", "F87": "F88 1.40", "F88": "F87 1.40"}, "hirshfeld_charges_e": {"Si49": 0.3, "F87": 0.03, "F88": 0.03}, "gap_eV": {"r²SCAN+rVV10": 1.26, "HSE06-D3(BJ)": 2.45}, "dipole_e_Å": -1.21}, {"state": "the saddle", "is": "a saddle", "energy_eV": -0.12, "lengths_Å": {"F87–F88": 1.45, "Si49–F87": 2.57}, "bonded_neighbours_Å": {"Si49": "F73 1.59, F85 1.60, Si46 2.37, Si56 2.38", "F87": "F88 1.45", "F88": "F87 1.45"}, "hirshfeld_charges_e": {"Si49": 0.3, "F87": 0.02, "F88": 0.0}, "gap_eV": {"r²SCAN+rVV10": 0.76, "HSE06-D3(BJ)": 1.6}, "dipole_e_Å": -1.29}, {"state": "the path's end", "is": "a minimum", "energy_eV": -7.2, "lengths_Å": {"F87–F88": 2.35, "Si49–F87": 1.98}, "bonded_neighbours_Å": {"Si49": "F88 1.59, F73 1.60, F85 1.62, F87 1.98, F86 2.24, Si46 2.42", "F87": "Si56 1.69, Si49 1.98", "F88": "Si49 1.59"}, "hirshfeld_charges_e": {"Si49": 0.43, "F87": -0.09, "F88": -0.2}, "gap_eV": {"r²SCAN+rVV10": 1.99, "HSE06-D3(BJ)": 2.44}, "dipole_e_Å": -1.33, "other_bonds_since_the_reactants": "Si49–F86, Si49–F88 and Si56–F87 formed, and Si49–Si56 parted"}]}, "structures": {"about": "Positions in Å of the reacting groups and the atoms that hold them, with the vacuum along +z. The minima and saddles are r²SCAN+rVV10's. The slab is periodic in its plane, so two bonded atoms may be printed a cell apart.", "the path's start": "Si46 5.73 2.66 12.93; Si49 5.35 3.62 15.03; Si56 3.84 5.43 14.92; F73 4.45 2.52 15.77; F85 6.69 3.52 15.89; F86 6.60 5.95 15.70; F87 4.44 4.56 17.84; F88 4.61 3.35 18.53", "the saddle": "Si46 5.71 2.68 12.94; Si49 5.36 3.62 15.08; Si56 3.83 5.44 14.93; F73 4.49 2.47 15.76; F85 6.75 3.47 15.84; F86 6.61 5.91 15.69; F87 4.83 4.50 17.44; F88 5.16 3.72 18.61", "the path's end": "Si46 5.80 2.64 13.11; Si49 6.00 3.13 15.47; Si56 3.44 5.47 14.91; F73 5.45 1.70 15.93; F85 7.60 2.89 15.55; F86 6.32 5.26 14.84; F87 4.25 4.01 15.15; F88 5.89 3.93 16.84"}, "notes_on_the_results": {"doubts": ["By the path's end, Si49–Si56 parted too. The search didn't ask for that, and the energies include it."]}, "run_times": ["search for the lowest product with the learned potential PET-MAD and D3(BJ), 2 runs (86 to 88 atoms): 288 to 341 s each on 16 vCPUs (AMD EPYC).", "relaxations with the learned potential PET-MAD and D3(BJ) (86 atoms): 200 s on 8 vCPUs (AMD EPYC).", "search for the step's paths with the learned potential PET-MAD and D3(BJ), 2 runs (88 atoms): 1,152 to 5,117 s each on 16 vCPUs (AMD EPYC).", "starts for a second search with the learned potential PET-MAD and D3(BJ), 2 runs (88 atoms): 344 to 394 s each on 8 vCPUs (AMD EPYC).", "searches for saddles and their ends with a learned potential, and not DFT, 2 runs (88 atoms): 33 to 106 s each on one shared H100.", "single points of a molecule or a capped cluster in HSE06-D3(BJ), ωB97M-V, r²SCAN+rVV10, in a triple-zeta basis, in PySCF, 2 runs (2 to 22 atoms): 13 to 233 s each on 8 vCPUs (AMD EPYC).", "single points of a molecule or a capped cluster in HSE06-D3(BJ), ωB97M-V, r²SCAN+rVV10, in a triple-zeta basis, in PySCF, 3 runs (24 atoms): 219 to 234 s each on 16 vCPUs (AMD EPYC).", "search for open lines to the bond with the learned potential PET-MAD and D3(BJ) (88 atoms): 689 s on 16 vCPUs (AMD EPYC).", "search for an intact product with the learned potential PET-MAD and D3(BJ) (88 atoms): 587 s on 16 vCPUs (AMD EPYC)."]}